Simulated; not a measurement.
{"formula": "TiVRhIn", "space_group": "F-43m", "property": "magnetic ground state among collinear orders", "method": {"name": "r²SCAN", "program": "dft", "known_error": "On insulators without a U in our tests, it told rightly whether a magnet has a net moment or is an antiferromagnet in 124 of 135, missed measured ordered moments by 0.4 μB on average, and gave an order to 9 of 22 that really have none. Its competing phases and elements may have used any of our builds. Put on one zero, their energies agreed within 0.13 meV per atom in nine of ten, but about one magnetic run in fifty ended in another state."}, "notes": ["The moments are spins alone, and a site's is that within a sphere whose radius is about 0.4 of its atom's shortest bond."], "caution": "Some of these results are doubtful; see the notes after them.", "structure": {"cell": {"a": 6.352}, "sites": [["Ti", "4a", 0, 0, 0], ["V", "4c", 0.25, 0.25, 0.25], ["Rh", "4d", 0.75, 0.75, 0.75], ["In", "4b", 0.5, 0.5, 0.5]], "relaxed_in": "r²SCAN", "starting_structure": "a calculated one from the Alexandria database"}, "values": {"magnetic_order": "ferromagnetic", "kind_of_order_is_decided_in_this_method": true, "net_moment_μB_per_formula_unit": 3.0, "magnetisation_T": 0.55, "site_moments_μB": {"Ti": 0.23, "V": 2.36, "Rh": 0.04}, "list_of_orders": [{"order": "parallel spins", "energy_meV_per_magnetic_atom": 0}, {"order": "spins opposed in 1/4 of the V–V pairs at 4.49 Å and half at 6.35 Å", "energy_meV_per_magnetic_atom": 36}, {"order": "spins opposed in half of the V–V pairs at 4.49 Å and all at 6.35 Å", "energy_meV_per_magnetic_atom": 64}, {"order": "spins opposed in 2/3 of the V–V pairs at 4.49 Å and 1/3 at 6.35 Å", "energy_meV_per_magnetic_atom": 134}]}, "ground_state": {"method": "r²SCAN", "program": "dft", "energy_above_hull_meV_per_atom": 0}, "notes_on_the_results": {"notes": ["By their coarse meshes of k-points, the list's energies can be several meV off.", "This is the lowest state found from six collinear starts. The list's distances and energies, per V, are from rougher runs with fewer k-points, on the structure relaxed from parallel spins. With the two compared states relaxed and with the full k-points, the best other state of short period (spins opposed in half of the pairs at 4.49 Å and all at 6.35 Å) lies 64 meV per V higher. An order that turns over less often, as with two layers up and two down, or unevenly, as with one spin in four, lies closer to parallel spins, at +34 meV per V with the full k-points, but isn't counted as the best other state. The list leaves out further states, from +159 up.", "Calculated moments can open a gap as narrow as this crystal's in one that is really a metal, as r²SCAN's do in TaSe₂, though a real gap may also be wider."]}}